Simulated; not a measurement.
{"formula": "ScZrMnNi3", "space_group": "R3m", "property": "magnetocrystalline anisotropy and orbital moments", "method": {"name": "r²SCAN with spin–orbit coupling, in the projected form, by second variation, summed by tetrahedra", "program": "dft", "known_error": "On 20 ferromagnetic metals in our tests, given their measured structures and orders, it had the measured easy direction for 16 and the anisotropy constant within a factor of two for 10, but another order can reverse its sign. r²SCAN has no unique form for spins that can tilt. On 60 random magnets with small cells, in the DFT code but with smearing, older PAW data and coarser k-meshes, the spin–orbit part in its multicollinear form, which we trust less, differed from the projected form's by a median of 21%, and had the other sign for 6. In the projected form, second variation came within 10% of self-consistent runs for 56 of the 58 of those that had both."}, "notes": ["The anisotropy is for 0 K, and includes the dipolar energy. We haven't tested the orbital moments against measurements.", "The remaining notes are on the crystal's structure and ground state.", "r²SCAN can give a metal moments that are too large, or that the real one lacks, and can choose the wrong order."], "structure": {"cell": {"a": 4.979, "c": 11.944}, "sites": [["Sc", "3a", 0, 0, 0], ["Zr", "3a", 0, 0, 0.251], ["Mn", "3a", 0, 0, 0.6263], ["Ni", "9b", 0.1669, 0.8331, 0.4591]], "relaxed_in": "r²SCAN", "starting_structure": "a calculated one from the Materials Project"}, "values": {"anisotropy_constant_MJ_per_m3": -0.61, "anisotropy_energy_meV_per_magnetic_atom": -0.32, "easy_plane_at_right_angles_to": "c", "direction_is_clear_of_the_k_point_error": true, "field_that_turns_it_out_of_the_plane_T": 3.7, "spin_magnetisation_T": 0.42, "orbital_moments_μB": {"spins along c": {"Sc": -0.006, "Zr": -0.015, "Mn": 0.01, "Ni": 0.021}, "spins along a": {"Sc": -0.007, "Zr": -0.013, "Mn": 0.018, "Ni": 0.021}}}, "ground_state": {"method": "r²SCAN", "program": "dft", "energy_above_hull_meV_per_atom": 17, "magnetic_order": "ferromagnetic"}, "notes_on_the_results": {"notes": ["Spin–orbit coupling is added to the collinear state by second variation. In r²SCAN the spin moments within atomic spheres are Sc −0.28, Zr −0.37, Mn 3.15, Ni 0.37 μB. The magnetic atoms are taken to be those of Mn.", "The spins lie in the plane at right angles to c. Along c they cost 0.324 meV per magnetic atom more, so K = −0.61 MJ/m³, to within about 0.06 from the k-points and how they are summed.", "In meV per magnetic atom, the energy along a less that along c is made of −0.380 from spin–orbit coupling in second variation with smearing, +0.007 from removing the smearing and +0.049 from the dipolar fields between the atoms (without a sample's shape). Half the change in each element's spin–orbit energy is Sc −0.010, Zr −0.098, Mn −0.167, Ni −0.104. That splits what two elements cause together equally between them, and would add up to the first part if second order were exact.", "Orbital moments are means over a site's atoms, projected on orthogonalised (Löwdin) atomic orbitals, in second variation, and positive where parallel to the atom's spin.", "As a magnet it has no easy axis, and so no magnetic hardness.", "The dipolar part is summed over the spin density of the run without spin–orbit coupling. It leaves out each atom's field on itself, taking an atom to be all the points that lie nearest to it. With touching spheres as the atoms, it would be +0.047 meV per magnetic atom, in place of +0.049.", "In its projected form, r²SCAN sees the spin density only along the direction that is being tested, so a tilt of the spins away from that direction has no exchange field.", "The finest k-mesh has 4,096 points. The directions' energies are summed on it by tetrahedra, which have no smearing but converge more slowly with the k-mesh. The density, the spin and orbital moments and the elements' shares have a Gaussian smearing of 0.1 eV. The PAW data and the cutoff, of 528 eV, are the defaults of the DFT code."]}, "run_times": {"this_property": ["r²SCAN single point (6 atoms, 8×8×8 k-mesh, spin-polarised): 19 s on 4 vCPUs (Intel Xeon).", "NumPy and SciPy, dipolar sum over the spin density: 2 s on 4 vCPUs (Intel Xeon).", "r²SCAN single point with force-theorem magnetic anisotropy, continued from the converged state (6 atoms, 8×8×8 k-mesh, 16×16×16 k-mesh for the non-self-consistent bands, spin-polarised): 2.8 min on 4 vCPUs (Intel Xeon).", "Together these used 13 vCPU-minutes."]}}